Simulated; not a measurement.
{"formula": "C13H20ClN3O2", "space_group": "P-1", "property": "spin–orbit splittings at the band edges", "method": {"name": "r²SCAN with spin–orbit coupling", "program": "dft", "known_error": "In our tests on 11 semiconductors with no atom heavier than tellurium, r²SCAN's split-off energies were typically 5% under the measured ones (in Carrier and Wei, arXiv:cond-mat/0403409), while its gaps are usually too narrow, and its spin splittings have had only one test against measurement (Sakano et al., arXiv:1205.3005)."}, "notes": ["The bands, and so the gap, were made self-consistent with spin–orbit coupling, with no atom moved.", "The crystal has an inversion, which with time reversal keeps every level twofold, so no band's spins are split.", "Coordinates of k are in the reciprocal axes of the conventional cell.", "The remaining notes are on the crystal's structure and ground state.", "In a crystal of molecules, the gap in r²SCAN+rVV10 was typically 35 to 45% narrower than by G₀W₀ in our tests."], "caution": "The crystal's structure or ground state is in some doubt; see the notes after the results.", "structure": {"cell": {"a": 7.329, "b": 8.346, "c": 11.434, "alpha": 89.01, "beta": 83.48, "gamma": 77.98}, "sites": [["C", "2i", -0.0226, 0.0061, 0.2088], ["C", "2i", 0.0428, 0.8721, 0.8777], ["C", "2i", 0.175, 0.0177, 0.716], ["C", "2i", 0.1661, 0.7674, 0.4504], ["C", "2i", 0.1291, 0.1504, 0.0496], ["C", "2i", 0.1774, 0.575, 0.6236], ["C", "2i", 0.2225, 0.7784, 0.888], ["C", "2i", 0.2423, 0.3054, 0.882], ["C", "2i", 0.2872, 0.6351, 0.5169], ["C", "2i", 0.2994, 0.4502, 0.6958], ["C", "2i", 0.3531, 0.9205, 0.7253], ["C", "2i", 0.3771, 0.8019, 0.8132], ["C", "2i", 0.3272, 0.1549, 0.3538], ["H", "2i", 0.0292, 0.6902, 0.0615], ["H", "2i", 0.0564, 0.7188, 0.4147], ["H", "2i", 0.0394, 0.4434, 0.7992], ["H", "2i", 0.0644, 0.5216, 0.5957], ["H", "2i", 0.0998, 0.8712, 0.5082], ["H", "2i", 0.1092, 0.6795, 0.6806], ["H", "2i", 0.1607, 0.1109, 0.6487], ["H", "2i", 0.1147, 0.9293, 0.2148], ["H", "2i", 0.2491, 0.8116, 0.3763], ["H", "2i", 0.247, 0.6839, 0.9542], ["H", "2i", 0.2399, 0.1152, 0.4273], ["H", "2i", 0.3499, 0.5327, 0.4569], ["H", "2i", 0.2705, 0.1414, 0.2712], ["H", "2i", 0.3619, 0.338, 0.6447], ["H", "2i", 0.3341, 0.2833, 0.3653], ["H", "2i", 0.4034, 0.6826, 0.5455], ["H", "2i", 0.4148, 0.5005, 0.7227], ["H", "2i", 0.4533, 0.1624, 0.9542], ["H", "2i", 0.5136, 0.7264, 0.8234], ["H", "2i", 0.5228, 0.3002, 0.8488], ["O", "2i", 0.2861, 0.0751, 0.0677], ["O", "2i", 0.4916, 0.9495, 0.6452], ["N", "2i", 0.1038, 0.2625, 0.9592], ["N", "2i", 0.1827, 0.4104, 0.7993], ["N", "2i", 0.4214, 0.2441, 0.889], ["Cl", "2i", 0.2522, 0.5495, 0.1655]], "relaxed_in": "r²SCAN+rVV10", "starting_structure": "a measured one from the Crystallography Open Database"}, "values": {"r²SCAN_gap_without_the_coupling_eV": 3.21, "r²SCAN_gap_with_the_coupling_eV": 3.22, "valence_top_at": "near k = (0.33, 0, 0.42)", "conduction_bottom_at": "zone-boundary point k = (0, 0.5, −0.5)", "valence_spin_splitting_meV": 0, "valence_spin_splitting_coefficient_α_eV_Å": 0, "conduction_spin_splitting_meV": 0, "conduction_spin_splitting_coefficient_α_eV_Å": 0}, "ground_state": {"method": "r²SCAN+rVV10", "program": "dft", "energy_above_hull_meV_per_atom": 139, "magnetic_order": "none"}, "notes_on_the_results": {"notes": ["Without the coupling, neither edge is a threefold level that lies clear of the other bands, so no split-off energy is given.", "The remaining notes are on the crystal's structure and ground state.", "The crystal's relaxation moved far from the starting structure.", "Its volume ends 8% smaller and its cell's c ends 7% shorter than in the measured structure from which it began. The calculation leaves out thermal and zero-point expansion."]}, "run_times": {"this_property": ["r²SCAN single point, 2 runs (78 atoms): 10 s (18 k-points) and 28 s (60 k-points) on 16 vCPUs (Intel Xeon).", "r²SCAN single point with band energies, 2 runs (78 atoms, 18 k-points): 34 s (bands at 66 k-points) and 35 s (bands at 39 k-points) on 16 vCPUs (Intel Xeon).", "r²SCAN+SOC single point with band energies (78 atoms, 18 k-points, with a search for the band edges over many further k-points): 41 s on 16 vCPUs (Intel Xeon).", "Together these used 39 vCPU-minutes."]}}